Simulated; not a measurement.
{"formula": "BaFe2Se3", "space_group": "Pnma", "property": "relaxed structure and ground state", "method": {"name": "PBEsol", "program": "dft", "in_general": "The crystal is relaxed with density functional theory in a plane-wave PAW code, using PBEsol, a GGA functional, with spin. DFT starts from a learned potential's guess (PET-MAD or PET-OMat) where that lies near the starting structure, and from the starting structure too where the guess goes far. A few collinear magnetic orders are tried wherever a moment survives, and the relaxation keeps the starting symmetry unless such an order lowers it. All this is at 0 K, for perfectly ordered crystals, without zero-point energy, spin–orbit coupling, a Hubbard U or long-range dispersion forces.", "caveats": ["The ground state's runs didn't search the filling of the open d or f shell, so a state of lower energy, perhaps with a gap, may have been missed."]}, "structure": {"cell": {"a": 11.418, "b": 5.302, "c": 8.89}, "sites": [["Ba", "4c", 0.1847, 0.25, 0.0185], ["Fe", "8d", 0.0052, 0.0011, 0.3495], ["Se", "4c", 0.1172, 0.25, 0.5076], ["Se", "4c", 0.3592, 0.25, 0.7256], ["Se", "4c", 0.3904, 0.25, 0.3085]], "relaxed_in": "PBEsol", "starting_structure": "a measured one from the Crystallography Open Database", "before_relaxation": {"space_group": "Pnma", "cell": {"a": 12, "b": 5.471, "c": 9.216}, "sites": [["Ba", "4c", 0.1841, 0.25, 0.0106], ["Fe", "8d", 0.0053, 0.0007, 0.3546], ["Se", "4c", 0.1273, 0.25, 0.5071], ["Se", "4c", 0.3569, 0.25, 0.7305], ["Se", "4c", 0.3981, 0.25, 0.3174]]}}, "values": {"volume_Å3_per_atom": 22.43, "density_g_per_cm3": 6.0, "formation_energy_eV_per_atom": -0.853, "band_gap_eV": 0.0, "magnetic_order": "antiferromagnetic", "net_spin_moment_μB_per_formula_unit": 0.0, "largest_atomic_spin_moment_μB": 2.05}, "measured": ["Measured at 300 K: a = 12.000 Å, b = 5.471 Å and c = 9.216 Å (Caron et al., Physical Review B, 2011; COD 1504313). The relaxed volume is 11.1% smaller. In the measured cell, the relaxed fractional coordinates put every atom within 0.13 Å of its measured place."], "notes_on_the_results": {"notes": ["Relaxed BaFe₂Se₃: space group Pnma, 24 atoms in the primitive cell, 22.43 Å³ per atom, 6.00 g/cm³", "Neighbours: Ba has 9 Se at 3.27 to 3.70 Å [2 more Se at 4.30 to 4.42 Å]. Fe has 4 Se (2 at 2.31, 1 at 2.32 and 1 at 2.33 Å) and 3 Fe (1 at 2.64, 1 at 2.66 and 1 at 2.68 Å) [FeSe₄ tetrahedron, angles 104 to 114°]. Se1 has 4 Fe at 2.31 Å and 2 Ba at 3.49 Å. Se2 has 2 Fe at 2.32 Å (70° apart) and 3 Ba (2 at 3.27 and 1 at 3.28 Å). Se3 has 2 Fe at 2.33 Å (69° apart) and 4 Ba (2 at 3.35, 1 at 3.49 and 1 at 3.70 Å). The shortest Ba–Fe distance is 3.82 Å.", "Formation energy: −0.853 eV per atom, from bcc Ba (space group Im-3m), hcp Fe (space group P6_3/mmc, antiferromagnetic in PBEsol, unlike the real metal; PBEsol puts this form 37 meV per atom lower than bcc Fe) and trigonal Se (space group P3_121).", "Magnetism: antiferromagnetic, with no net moment. Spins are opposed in all of the Fe–Fe pairs at 2.64 Å and in all at 2.66 Å. The moments within atomic spheres, whose radii are about 0.4 of each atom's shortest bond and so grow with it, are Fe ±2.05 μB.", "This is the lowest state found from 41 collinear starts. On the structure relaxed from parallel spins, rougher runs with fewer k-points give the states these energies in meV per Fe, by the share of Fe–Fe pairs that are opposed: this order (none at 2.58 Å, all at 2.61 Å and half at 6.00 Å), −190; none at 2.58 Å, all at 2.61 Å and none at 6.00 Å, −185; none at 2.58 Å, all at 2.61 Å and all at 6.00 Å, −181; half at 2.58 Å, half at 2.61 Å and half at 6.00 Å, −158; all at 2.58 Å, half at 2.61 Å and half at 6.00 Å, −122; parallel, 0. With each relaxed and with the full k-points, this state lies 211 meV per Fe below parallel spins. The list leaves out further states, from −154 up.", "Band gap (PBEsol): none, or under 0.05 eV, as the valence and conduction bands touch or nearly do. The density of states at the Fermi level, averaged over about 0.1 eV, is 0.40 per eV per atom."]}, "run_times": {"this_calculation": ["PBEsol single point, 2 runs (24 atoms): 27 s (60 k-points, light settings) and 28 s (24 k-points, spin-polarised) on 4 vCPUs.", "PBEsol single point, 45 runs (spin-polarised): from 16 s (24 atoms, 60 k-points, light settings) to 79 s (24 atoms, 168 k-points) on 16 vCPUs, summing to 25 min.", "PBEsol relaxation, 5 runs: from 25 s (24 atoms, 90 k-points, 7 steps) to 3.1 min (48 atoms, 48 k-points, spin-polarised, 7 steps) on 16 vCPUs (AMD EPYC), summing to 7.5 min.", "PBEsol single point with band energies (48 atoms, 90 k-points, bands at 101 k-points, spin-polarised): 5.3 min on 16 vCPUs (Intel Xeon).", "Together these used 10 vCPU-hours."]}}